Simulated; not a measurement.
{"formula": "In2TiF8", "space_group": "C2/m", "property": "electric field gradients and quadrupole couplings", "method": {"name": "r²SCAN+U+rVV10 (U = 1.4 eV on Ti)", "program": "dft", "known_error": "In our tests on 74 crystals, none a known magnet or with a U, 83 quadrupole couplings lay typically 10% from the measured ones, but small ones can be far off, and in four salts with nearly degenerate d orbitals Fe's Mössbauer splittings were mostly 1.6 to 3 times too large."}, "notes": ["The gradients are for atoms at rest. Vzz is the tensor's principal value of largest size. A coupling is the size of eQVzz/h, for the isotope's tabulated quadrupole moment Q (Stone, IAEA, INDC(NDS)-0833, 2021). A site's number counts its element's sites in the structure's order.", "Spin–orbit coupling is left out, which can move the gradients at and beside In. In our tests it moved some heavy elements' by next to nothing, and Bi's in Bi₂Se₃ by over half.", "The remaining notes are on the crystal's structure and ground state.", "In our tests on five chlorides and bromides, the gap in r²SCAN with a U was up to 1.5 eV too narrow. We have tested no fluoride, whose gap may be several eV too narrow."], "values": {"sites": {"In": {"Vzz_1e21_V_per_m2": -26.0, "asymmetry": 0.5, "Vzz_axis": "towards a neighbouring F", "isotope": "115In", "quadrupole_coupling_size_MHz": 485, "highest_NQR_line_MHz": 79.1}, "Ti": {"Vzz_1e21_V_per_m2": -5.28, "asymmetry": 0.1, "isotope": "49Ti", "quadrupole_coupling_size_MHz": 31.5, "highest_NQR_line_MHz": 6.75}, "F1": {"Vzz_1e21_V_per_m2": 7.21, "asymmetry": 0.26}, "F2": {"Vzz_1e21_V_per_m2": -8.9, "asymmetry": 0.74}, "F3": {"Vzz_1e21_V_per_m2": 5.36, "asymmetry": 0.53}}}, "structure": {"cell": {"a": 10.619, "b": 4.841, "c": 6.518, "beta": 93.16}, "sites": [["In", "4i", 0.1239, 0, 0.4779], ["Ti", "2a", 0, 0, 0], ["F", "4i", 0.1389, 0, 0.8278], ["F", "4i", 0.3133, 0, 0.4585], ["F", "8j", 0.0833, 0.2499, 0.1786]], "relaxed_in": "r²SCAN+U+rVV10 (U = 1.4 eV on Ti)", "starting_structure": "a calculated one from the Alexandria database"}, "ground_state": {"method": "r²SCAN+U+rVV10", "program": "dft", "energy_above_hull_meV_per_atom": 131, "magnetic_order": "none"}, "notes_on_the_results": {"notes": ["By Löwdin's projections, In's p orbital along the axis of Vzz holds 0.49 electrons, and the two across it 0.27 each on average. These counts move charge from anions to cations, so they compare only between sites with like neighbours, and to about 0.03 electron. In our tests such counts followed large changes of a gradient, but not always those of about 10%."]}, "run_times": {"this_property": ["r²SCAN+U+rVV10 single point with electric field gradients (11 atoms, 240 k-points): 8 s on 16 vCPUs (AMD EPYC).", "r²SCAN+U+rVV10 single point (11 atoms, 240 k-points): 12 s on 16 vCPUs (AMD EPYC).", "Together these used 5.3 vCPU-minutes."]}}